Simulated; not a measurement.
{"formula": "La4CO2S", "space_group": "P2/m", "property": "band gap", "method": {"name": "HSE06, without phonons or spin–orbit coupling", "program": "dft", "known_error": "In our tests HSE06 closed several narrow gaps, of up to 0.3 eV, and an optical one of 0.75 eV. A zero can also be false where the real crystal has a lower symmetry."}, "notes": ["The calculation keeps the crystal's symmetry, so it could miss a gap that needs orbitals or charges to order, or atoms to pair."], "structure": {"cell": {"a": 6.55, "b": 3.85, "c": 6.775, "beta": 109.66}, "sites": [["La", "2m", 0.2666, 0, 0.7747], ["La", "2n", 0.2591, 0.5, 0.238], ["C", "1a", 0, 0, 0], ["O", "1e", 0.5, 0.5, 0], ["O", "1g", 0.5, 0, 0.5], ["S", "1f", 0, 0.5, 0.5]], "relaxed_in": "r²SCAN", "starting_structure": "a calculated one from the Alexandria database"}, "values": {"band_gap_eV": 0.0}, "ground_state": {"method": "r²SCAN", "program": "dft", "energy_above_hull_meV_per_atom": 91, "band_gap_eV": 0.0, "magnetic_order": "none"}, "run_times": {"this_property": ["HSE06 single point with band energies (8 atoms, 96 k-points, bands at 8 k-points): 16 s on 16 vCPUs (AMD EPYC)."]}}